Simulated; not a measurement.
{"material": "ZrCr₂ on Ge(110)", "family": "metallic compounds on silicon and germanium", "design": {"semiconductor": "Ge", "face": "(110)", "contact": "ZrCr2"}, "name": "ZrCr₂ on Ge(110)", "semiconductor": "Ge", "semiconductor_face": "(110)", "contact": "ZrCr2", "contact_structure": "relaxed from COD 1524738", "contact_space_group": "Fd-3m", "spin": "none, so any magnetic order is left out", "terminating_element": null, "segregated_element": null, "method": "Periodic cells of alternating semiconductor and contact, each with two interfaces and its own orientation of the contact, which takes the strain. The learned potential PET-MAD chose each cell's endings and arrangement. Our DFT code then relaxed all but the semiconductor's middle in r²SCAN (PAW, 480 eV). A barrier joins r²SCAN's Fermi level to the bulk's HSE06 band edges through the electrostatic potential in that middle, with spin–orbit coupling in the valence edge. It and the interface energy are means of the cell's two interfaces. The interface energy is against the bulk semiconductor and the strained contact, whose strain energy is the learned potential's, at the chemical potentials given, which are in the middle of any range that is left free, and against the pure element for any added atoms. That with no reservoir has each cell at the potentials that favour it least, of those that the two crystals allow. A relaxation has settled once its forces are under 0.12 eV/Å and the next step promises under 0.03 eV, or once they are under 0.35 eV/Å and two steps have gained under 0.03 eV.", "check_against_measurements": {"summary": "This method failed its comparison with measurements on such contacts. Against published barriers of 12 compound contacts on Si and Ge, half of them sputtered nitrides and most with one reading, it was 0.30 eV off (root mean square). The difference between two contacts was 0.36 eV off, which is worse than the 0.26 eV of predicting none, and had the right sign in only 7 of 18 pairs that differ by 0.2 eV or more. Three of the nitrides, including the worst miss, had an amorphous layer at the interface, which the calculation lacks, but it fails without them too. SiGe and interface energies are unchecked. So these values are this method's, and aren't known to be a real contact's.", "properties": {}}, "known_limit": "In the comparison with measurements, six of the seven contacts on Ge whose electron barriers were calculated under 0.35 eV measure 0.49 to 0.60 eV. So a low calculated electron barrier on Ge, or a high one for holes, is probably not a real contact's.", "notes": ["every interface is clean and at 0 K; the search lets the outer 3 to 4 Å of each crystal mix, which for a reactive metal can take up most or all of the contact, as that may be only 11 Å thick", "the search is short and can miss the lowest arrangement, and the barriers have no image lowering or band bending", "the k-mesh is shifted to leave out the zone's centre, so states at a band's very edge aren't sampled; a negative barrier means that the Fermi level lies in the band, and its size is rough", "VASP supplied the band edges' small steps from the k-mesh to the true extrema, and the spin–orbit shift"], "caution": "Some of these results are doubtful; see the notes after them.", "electron_barrier_eV": 0.62, "hole_barrier_eV": 0.03, "hse06_band_gap_eV": 0.65, "interface_energy_J_per_m2": -0.17, "interface_energy_with_no_reservoir_J_per_m2": -0.17, "values_are": "means over the cells", "cells_without_a_result": 0, "barrier_standard_error_eV": 0.34, "barrier_standard_error_is": "from the difference between a cell's two interfaces", "chemical_potentials_against_the_elements_eV": {"Ge": 0.0, "Zr": 0.0, "Cr": 0.0}, "cells": [{"contact_face": "(110)", "contact_strains_percent": [-2.2, -2.2], "area_angstrom2": 68.3, "formula": "Cr44Ge79Zr28", "electron_barrier_eV": 0.62, "hole_barrier_eV": 0.03, "interface_energy_J_per_m2": -0.17, "rough_electron_barriers_at_the_semiconductors_upper_and_lower_faces_from_the_field_in_its_middle_eV": [0.28, 0.96], "k_mesh": [4, 4, 1], "largest_force_eV_per_angstrom": 0.066, "relaxation_settled": true, "thickest_mixed_layer_angstrom": 1.9, "contact_atoms": 72, "contact_atoms_over_3.6_angstrom_from_the_semiconductors": 44, "structure_from_the_learned_potential": {"lattice_angstrom": [[4.013, 5.676, 0.0], [-8.027, 5.676, 0.0], [2.52, 3.371, 41.56]], "species": ["Cr", "Cr", "Zr", "Cr", "Cr", "Zr", "Zr", "Zr", "Cr", "Cr", "Cr", "Cr", "Zr", "Cr", "Zr", "Cr", "Cr", "Zr", "Cr", "Zr", "Ge", "Ge", "Ge", "Ge", "Ge", "Ge", "Ge", "Zr", "Ge", "Zr", "Ge", "Ge", "Ge", "Ge", "Ge", "Ge", "Ge", "Ge", "Ge", "Ge", "Ge", "Ge", "Ge", "Ge", "Ge", "Ge", "Ge", "Ge", "Ge", "Ge", "Ge", "Ge", "Ge", "Ge", "Ge", "Ge", "Ge", "Ge", "Ge", "Ge", "Ge", "Ge", "Ge", "Ge", "Ge", "Ge", "Ge", "Ge", "Ge", "Ge", "Ge", "Ge", "Ge", "Ge", "Ge", "Ge", "Ge", "Ge", "Ge", "Ge", "Ge", "Ge", "Ge", "Ge", "Ge", "Ge", "Ge", "Ge", "Ge", "Ge", "Ge", "Ge", "Ge", "Ge", "Ge", "Ge", "Zr", "Zr", "Ge", "Ge", "Ge", "Ge", "Ge", "Zr", "Zr", "Cr", "Zr", "Zr", "Cr", "Cr", "Cr", "Cr", "Cr", "Cr", "Cr", "Zr", "Cr", "Cr", "Zr", "Zr", "Cr", "Cr", "Zr", "Cr", "Cr", "Cr", "Cr", "Zr", "Zr", "Zr", "Zr", "Cr", "Cr", "Cr", "Cr", "Cr", "Cr", "Cr", "Cr", "Zr", "Zr", "Zr", "Zr", "Cr", "Cr", "Cr", "Cr", "Cr", "Cr", "Cr", "Cr"], "cartesian_positions_angstrom": [[-4.429, 8.998, -16.069], [1.584, 4.718, -16.075], [1.09, 1.884, -16.083], [-2.402, 7.592, -16.11], [-0.395, 6.149, -16.111], [-1.913, 1.883, -16.111], [-5.932, 4.741, -16.095], [-2.904, 4.74, -16.137], [-4.4, 6.889, -14.874], [-0.409, 4.011, -14.806], [-0.432, -0.237, -14.8], [-4.422, 2.599, -14.891], [2.058, 3.224, -13.51], [-0.466, 1.838, -13.537], [-6.873, 3.397, -13.473], [-6.426, 6.137, -13.445], [-2.394, 3.334, -13.584], [-1.946, 6.125, -13.604], [-4.401, 4.791, -13.573], [-2.913, 0.488, -13.527], [-4.309, 7.017, -12.361], [-0.341, 4.019, -12.226], [-4.409, 2.533, -12.378], [-0.552, -0.327, -12.231], [0.877, 1.785, -11.24], [-5.827, 4.703, -11.26], [-2.79, 4.671, -11.316], [-2.038, 1.996, -10.854], [0.01, 5.645, -10.198], [-2.235, 7.37, -10.535], [-4.57, 6.132, -9.556], [-4.027, 4.276, -7.966], [0.045, 4.175, -8.127], [-4.04, 9.808, -7.96], [-0.745, 0.042, -9.684], [2.057, 2.567, -8.215], [-2.017, 2.773, -8.146], [-1.957, 8.464, -8.054], [-2.007, 7.095, -6.02], [-6.02, 7.095, -6.02], [2.007, 7.095, -6.02], [-4.013, 5.676, -6.02], [-8.027, 5.676, -6.02], [0.0, 5.676, -6.02], [-4.013, 4.257, -4.013], [-4.013, 9.932, -4.013], [0.0, 4.257, -4.013], [-2.007, 8.514, -4.013], [-6.02, 8.514, -4.013], [-2.007, 2.838, -4.013], [-2.007, 7.095, -2.007], [-6.02, 7.095, -2.007], [2.007, 7.095, -2.007], [-4.013, 5.676, -2.007], [-8.027, 5.676, -2.007], [0.0, 5.676, -2.007], [-4.013, 4.257, 0.0], [-4.013, 9.932, 0.0], [0.0, 4.257, 0.0], [-2.007, 8.514, 0.0], [-6.02, 8.514, 0.0], [-2.007, 2.838, 0.0], [-2.007, 7.095, 2.007], [-6.02, 7.095, 2.007], [2.007, 7.095, 2.007], [-4.013, 5.676, 2.007], [-8.027, 5.676, 2.007], [0.0, 5.676, 2.007], [-4.013, 4.257, 4.013], [-4.013, 9.932, 4.013], [0.0, 4.257, 4.013], [-2.007, 8.514, 4.013], [-6.02, 8.514, 4.013], [-2.007, 2.838, 4.013], [-2.007, 7.095, 6.02], [-6.02, 7.095, 6.02], [2.007, 7.095, 6.02], [-4.013, 5.676, 6.02], [-8.027, 5.676, 6.02], [0.0, 5.676, 6.02], [-1.987, 2.872, 7.964], [-4.01, 9.9, 8.028], [-4.028, 4.23, 8.029], [0.015, 4.278, 8.042], [-6.03, 8.502, 8.054], [-2.018, 8.476, 8.078], [2.021, 7.038, 9.865], [-3.988, 11.298, 10.033], [0.021, 5.647, 10.09], [-2.021, 7.027, 10.104], [-4.086, 5.554, 10.086], [-6.051, 7.2, 10.141], [-1.744, 2.844, 11.762], [-4.05, 9.733, 12.236], [0.061, 4.488, 12.286], [-1.793, 8.185, 12.359], [-4.368, 6.858, 12.408], [0.502, 1.287, 12.577], [-3.578, 4.173, 12.724], [-6.036, 4.833, 13.816], [-1.839, 6.012, 13.823], [2.114, 3.133, 13.902], [-1.911, 1.572, 13.936], [-0.359, 8.199, 14.984], [0.532, 5.167, 15.0], [-3.878, 5.291, 15.075], [-3.381, 8.092, 15.102], [3.607, 5.28, 15.134], [-1.888, 3.798, 15.216], [-5.905, 6.759, 15.251], [0.054, 2.394, 15.281], [-5.906, 4.581, 16.375], [-1.887, 5.998, 16.371], [2.137, 3.137, 16.456], [-1.935, 1.684, 16.469], [-3.41, 3.852, 17.659], [-1.883, 8.123, 17.635], [0.083, 6.687, 17.637], [-4.38, 6.69, 17.69], [-0.398, 3.853, 17.704], [2.099, 5.25, 17.684], [-3.88, 9.522, 17.684], [0.603, 0.993, 17.739], [-1.914, 1.716, 19.0], [-5.904, 4.559, 18.988], [2.113, 3.135, 19.013], [-1.886, 5.987, 18.969], [-3.4, 8.1, 20.27], [0.6, 5.26, 20.277], [3.624, 5.267, 20.289], [-0.39, 8.118, 20.259], [0.101, 2.427, 20.295], [-3.901, 5.27, 20.272], [-1.906, 3.857, 20.274], [-5.904, 6.68, 20.293], [-1.9, 5.98, 21.566], [2.112, 3.136, 21.581], [-1.903, 1.719, 21.568], [-5.914, 4.556, 21.588], [0.599, 0.999, 22.88], [-3.406, 3.845, 22.854], [-0.39, 3.85, 22.87], [-4.403, 6.698, 22.87], [0.114, 6.686, 22.856], [-3.918, 9.522, 22.876], [-1.901, 8.11, 22.86], [2.114, 5.26, 22.875], [-5.915, 4.564, 24.156], [-1.898, 1.714, 24.158], [-1.898, 5.99, 24.136], [2.106, 3.124, 24.179]]}, "structure_relaxed_in_r2scan": {"lattice_angstrom": [[4.013, 5.676, 0.0], [-8.027, 5.676, 0.0], [2.53, 3.38, 41.543]], "species": ["Cr", "Cr", "Zr", "Cr", "Cr", "Zr", "Zr", "Zr", "Cr", "Cr", "Cr", "Cr", "Zr", "Cr", "Zr", "Cr", "Cr", "Zr", "Cr", "Zr", "Ge", "Ge", "Ge", "Ge", "Ge", "Ge", "Ge", "Zr", "Ge", "Zr", "Ge", "Ge", "Ge", "Ge", "Ge", "Ge", "Ge", "Ge", "Ge", "Ge", "Ge", "Ge", "Ge", "Ge", "Ge", "Ge", "Ge", "Ge", "Ge", "Ge", "Ge", "Ge", "Ge", "Ge", "Ge", "Ge", "Ge", "Ge", "Ge", "Ge", "Ge", "Ge", "Ge", "Ge", "Ge", "Ge", "Ge", "Ge", "Ge", "Ge", "Ge", "Ge", "Ge", "Ge", "Ge", "Ge", "Ge", "Ge", "Ge", "Ge", "Ge", "Ge", "Ge", "Ge", "Ge", "Ge", "Ge", "Ge", "Ge", "Ge", "Ge", "Ge", "Ge", "Ge", "Ge", "Ge", "Zr", "Zr", "Ge", "Ge", "Ge", "Ge", "Ge", "Zr", "Zr", "Cr", "Zr", "Zr", "Cr", "Cr", "Cr", "Cr", "Cr", "Cr", "Cr", "Zr", "Cr", "Cr", "Zr", "Zr", "Cr", "Cr", "Zr", "Cr", "Cr", "Cr", "Cr", "Zr", "Zr", "Zr", "Zr", "Cr", "Cr", "Cr", "Cr", "Cr", "Cr", "Cr", "Cr", "Zr", "Zr", "Zr", "Zr", "Cr", "Cr", "Cr", "Cr", "Cr", "Cr", "Cr", "Cr"], "cartesian_positions_angstrom": [[-4.422, 9.009, -16.096], [1.599, 4.727, -16.12], [1.09, 1.89, -16.107], [-2.416, 7.599, -16.112], [-0.401, 6.146, -16.152], [-1.91, 1.9, -16.159], [-5.926, 4.756, -16.088], [-2.906, 4.739, -16.148], [-4.383, 6.895, -14.876], [-0.39, 4.052, -14.859], [-0.444, -0.237, -14.839], [-4.422, 2.583, -14.935], [2.084, 3.229, -13.55], [-0.479, 1.869, -13.613], [-6.867, 3.421, -13.431], [-6.393, 6.147, -13.46], [-2.382, 3.319, -13.635], [-1.961, 6.147, -13.61], [-4.401, 4.83, -13.564], [-2.932, 0.476, -13.639], [-4.292, 7.035, -12.313], [-0.329, 4.043, -12.267], [-4.387, 2.545, -12.437], [-0.562, -0.293, -12.294], [0.825, 1.802, -11.308], [-5.795, 4.717, -11.213], [-2.752, 4.642, -11.317], [-2.03, 2.003, -10.92], [0.166, 5.549, -10.096], [-2.062, 7.275, -10.516], [-4.549, 6.246, -9.531], [-4.016, 4.306, -7.983], [0.058, 4.099, -8.068], [-4.084, 9.815, -7.964], [-1.017, -0.043, -9.685], [2.072, 2.528, -8.176], [-2.03, 2.765, -8.179], [-1.984, 8.512, -8.09], [-2.007, 7.095, -6.02], [-6.02, 7.095, -6.02], [2.007, 7.095, -6.02], [-4.013, 5.676, -6.02], [-8.027, 5.676, -6.02], [0.0, 5.676, -6.02], [-4.013, 4.257, -4.013], [-4.013, 9.932, -4.013], [0.0, 4.257, -4.013], [-2.007, 8.514, -4.013], [-6.02, 8.514, -4.013], [-2.007, 2.838, -4.013], [-2.007, 7.095, -2.007], [-6.02, 7.095, -2.007], [2.007, 7.095, -2.007], [-4.013, 5.676, -2.007], [-8.027, 5.676, -2.007], [0.0, 5.676, -2.007], [-4.013, 4.257, 0.0], [-4.013, 9.932, 0.0], [0.0, 4.257, 0.0], [-2.007, 8.514, 0.0], [-6.02, 8.514, 0.0], [-2.007, 2.838, 0.0], [-2.007, 7.095, 2.007], [-6.02, 7.095, 2.007], [2.007, 7.095, 2.007], [-4.013, 5.676, 2.007], [-8.027, 5.676, 2.007], [0.0, 5.676, 2.007], [-4.013, 4.257, 4.013], [-4.013, 9.932, 4.013], [0.0, 4.257, 4.013], [-2.007, 8.514, 4.013], [-6.02, 8.514, 4.013], [-2.007, 2.838, 4.013], [-2.007, 7.095, 6.02], [-6.02, 7.095, 6.02], [2.007, 7.095, 6.02], [-4.013, 5.676, 6.02], [-8.027, 5.676, 6.02], [0.0, 5.676, 6.02], [-1.984, 2.844, 7.974], [-4.029, 9.875, 8.012], [-4.019, 4.215, 8.009], [0.006, 4.271, 8.034], [-6.053, 8.48, 8.056], [-2.022, 8.484, 8.063], [1.996, 7.004, 9.875], [-3.986, 11.265, 10.023], [-0.041, 5.623, 10.088], [-2.039, 7.064, 10.09], [-4.11, 5.579, 10.03], [-6.064, 7.159, 10.118], [-1.768, 2.857, 11.732], [-4.043, 9.817, 12.293], [0.05, 4.485, 12.289], [-1.785, 8.215, 12.352], [-4.326, 6.869, 12.36], [0.486, 1.379, 12.547], [-3.557, 4.183, 12.721], [-6.002, 4.896, 13.8], [-1.812, 6.039, 13.795], [2.134, 3.136, 13.878], [-1.919, 1.589, 13.921], [-0.351, 8.213, 14.996], [0.532, 5.179, 14.992], [-3.825, 5.318, 15.07], [-3.352, 8.126, 15.096], [3.623, 5.296, 15.119], [-1.887, 3.823, 15.176], [-5.871, 6.79, 15.247], [0.07, 2.39, 15.279], [-5.904, 4.602, 16.367], [-1.877, 6.032, 16.353], [2.174, 3.187, 16.44], [-1.943, 1.67, 16.458], [-3.395, 3.884, 17.65], [-1.877, 8.147, 17.627], [0.092, 6.704, 17.639], [-4.374, 6.709, 17.682], [-0.396, 3.868, 17.678], [2.116, 5.271, 17.675], [-3.869, 9.548, 17.66], [0.626, 1.026, 17.72], [-1.899, 1.732, 18.985], [-5.889, 4.58, 18.977], [2.125, 3.166, 19.001], [-1.874, 6.003, 18.96], [-3.388, 8.123, 20.258], [0.611, 5.281, 20.252], [3.633, 5.287, 20.269], [-0.383, 8.132, 20.245], [0.115, 2.444, 20.258], [-3.887, 5.292, 20.248], [-1.896, 3.873, 20.243], [-5.894, 6.7, 20.264], [-1.888, 5.997, 21.541], [2.128, 3.153, 21.545], [-1.891, 1.737, 21.538], [-5.899, 4.578, 21.547], [0.616, 1.016, 22.841], [-3.4, 3.863, 22.822], [-0.381, 3.863, 22.818], [-4.394, 6.713, 22.848], [0.123, 6.702, 22.825], [-3.898, 9.54, 22.847], [-1.894, 8.129, 22.84], [2.128, 5.274, 22.835], [-5.9, 4.578, 24.123], [-1.887, 1.731, 24.1], [-1.89, 6.0, 24.092], [2.124, 3.144, 24.131]]}}], "notes_on_the_results": {"notes": ["at electron barriers under 0.28 eV the Fermi level is inside r²SCAN's own conduction band, whose electrons may hold the barrier up", "at hole barriers under 0.02 eV the Fermi level is inside r²SCAN's own valence band, whose holes may hold the barrier up", "in its cell the two crystals have mixed, so the interface isn't abrupt: the barrier there is that of the mixed layer found, and not of the contact's own crystal and face, and the interface energy includes the heat of that reaction, as far as this thin cell and short search let it go"]}, "run_times": ["structure search with the learned potential PET-MAD (151 atoms): 1,063 s on 16 vCPUs (AMD EPYC).", "r²SCAN relaxation in our DFT code (151 atoms): 308 s on 16 vCPUs (AMD EPYC).", "r²SCAN single point in our DFT code (151 atoms): 256 s on 60 vCPUs (AMD EPYC)."]}